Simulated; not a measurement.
{"formula": "Tl2SeO4", "space_group": "Pnma", "property": "the elastic constants, and the bulk, shear and Young's moduli", "method": {"name": "small strains, starting from the crystal as relaxed in RPBE", "program": "our DFT code", "run_in": "RPBE", "as_run": ["Our DFT code strained the relaxed crystal, in RPBE."], "in_general": "The cell is strained slightly along each independent direction, its atoms are relaxed, and the elastic constants are read from the stresses, in the ground state's own method and magnetic order. The moduli are Hill's means for a dense polycrystal at 0 K. They say how a perfect crystal gives at first, and nothing of when it yields or breaks. Our DFT code, VASP or ABINIT gives the forces and stresses, and our own scripts fit the constants to them. Outside our DFT code they also relax the atoms, and they correct VASP's stress for its cutoff."}, "notes": ["Our DFT code strained the relaxed crystal, in RPBE."], "caution": "Some of these results are doubtful; see the notes after them.", "values": {"bulk_modulus_in_GPa": null, "shear_modulus_in_GPa": null, "Young's_modulus_in_GPa": null}, "structure": {"cell": {"a": 8.222, "b": 6.137, "c": 15.685}, "sites": [["Tl", "4c", 0.1038, 0.25, 0.1618], ["Tl", "4c", 0.328, 0.25, 0.9226], ["Se", "4c", 0.3068, 0.25, 0.542], ["O", "4c", 0.3429, 0.25, 0.4367], ["O", "4c", 0.4752, 0.25, 0.6015], ["O", "8d", 0.1966, 0.0247, 0.5657]], "relaxed_in": "RPBE", "starting_structure": "a measured one from the Crystallography Open Database"}, "notes_on_the_results": {"notes": ["Stiffness: a strain of about 1% moves atoms by up to 0.18 Å, too far for the stresses to be taken as linear in it, so there are no reliable elastic constants. The crystal is very soft along that motion, or unstable. Atoms of the site Tl1 move furthest, one of them roughly along b, under the strain ε₁ = +1%, ε₄ = +1.5% (x along a and y in the plane of a and b).", "A linear fit to the stresses all the same gives, in GPa, C₁₁ = 9.7, C₁₂ = 3.1, C₁₃ = 1.2, C₂₂ = 18.6, C₂₃ = 1.0, C₃₃ = 1.0, C₄₄ = 0.6, C₅₅ = 0.8, C₆₆ = −2.2 (atoms relaxed under strains of about 1%, x along a and y in the plane of a and b). By those the crystal would be mechanically unstable. These numbers may be far off, and don't count as results."]}, "run_times": {"this_calculation": ["Our DFT code, RPBE relaxation in a fixed cell for the elastic constants, 6 runs (28 atoms, 24 k-points): from 16 s to 66 s (both of those: 6 steps) on 16 vCPUs, summing to 3.4 min."]}}